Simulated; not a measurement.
{"film": "Mo3Si", "face": "Mo₃Si(110)", "precursor": "Mo(C6H6)2", "co_reactants": ["SiH3Cl"], "abbreviations": {"C6H6": "benzene, C6H6"}, "about": "A calculated cycle of thermal atomic layer deposition (ALD), in growth on one face of the film itself, so it says nothing of nucleation on another material. Its values are calculated, and use a measurement only where they say so. The precursor and the process may never have been tried, and volatility wasn't calculated. * marks an adsorbed species, (g) a gas and (s) a solid. Formulas show which atoms are joined, and no multiple bonds.", "caveat": "In rev-vdW-DF2's tests of this slab with Cl, CO and an adatom, a finer k-mesh than the energies' moved an energy of adsorption by up to 0.008 eV (0.5%), a wider cell (where the site was the same) by 0.005 eV (0.3%), and more held layers by 0.05 eV (3.1%), where the percentages are of those energies' mean size.", "series": ["Thermal ALD on Mo₃Si(110) with SiH3Cl, in which the metal's precursor changes", "Thermal ALD on Mo₃Si(110) from Mo(C6H6)2, in which the co-reactant changes", "Thermal ALD from Mo(C6H6)2 and SiH3Cl, in which the film or its face changes"], "conditions": "Mo(C6H6)2 at 10 Pa for 2 s, then SiH3Cl at 100 Pa for 10 s, each followed by 5 s in vacuum.", "method": {"slab": "The slab was cut from the crystal at rev-vdW-DF2's lattice (a = 4.891 Å), and is 6.7 Å thick, with its lowest 44% of atoms held and Si outermost. In rev-vdW-DF2 it had the lowest surface energy of 15 endings of 5 low-index faces that aren't polar, each in its smallest cell, at chemical potentials midway between those of the film's equilibria with its two neighbouring solids.", "dft": "Plane-wave PAW DFT in our DFT code. Each adsorbed fragment and each step was calculated alone on a slab about 11 to 14 Å wide. Learned potentials proposed poses and paths, and rev-vdW-DF2 gave the structures and the adsorbates' harmonic vibrations. r²SCAN+rVV10, optB88-vdW and RPBE are single points on those. optB88-vdW is close kin to rev-vdW-DF2, so their agreement shows little. RPBE has no dispersion, and can leave a molecule unbound on those structures, which acts as a false barrier to its landing, so its kinetics means little for bulky precursors.", "network": "The steps were listed by rule: the loss of each ligand, the scissions of small fragments, chosen transfers of H and of ligands, and the ways to volatile products. A step outside that list may be faster. A metal complex or silane that any of our cycles doses is taken only in the pose in which it lands, even where a step makes it on the face. Some have a form that is lower by 0.2 to about 2 eV, so such a step can be far too slow. A larger ligand breaks down only by the one or two routes that a rough search with the learned potential PET-MAD found easiest, and takes H in one order. That choice matters: for one Ru precursor, adding other cycles' carbon fragments cut the growth 7 to 600 times, and the precursor's own deposition thousands of times.", "rates": "Harmonic transition-state theory, on the adsorbates' own modes less a saddle's lowest, with those under 50 cm⁻¹ raised to that, and ideal gases with their full entropy. There's no tunnelling, and equivalent paths count once. Diffusion and a molecule's landing in its adsorbed state are assumed to have no barrier. An atom joins or leaves a solid, with no barrier, as a bare adatom. On a flat face a lone one usually lies well above the solid, so the last ligand may leave more easily at a real step or island. A metal atom can also do so with one of the face's O, as at a kink, and in a further run with one halogen. Either can give etching, which may or may not be real. Where DFT's layers of a compound film's own elements, or of Al or Zn, gather into islands, atoms also pass straight between those and the solids, which can speed etching as well as growth, though a step's values are a lone adatom's. Other atoms first have to leave theirs.", "simulation": "Our own mean-field rate equations, with 15 sites a nm² and nothing fitted to measurements, ran from the clean face for up to 100 cycles. Residues can go on building up for thousands, so even a growth that isn't marked as still changing may later fall, or stop. By-products never return, one with a metal, Si or B but no C or H leaves no faster than its vapour pressure in that functional allows (where it isn't also a reactant, and the calculated solids and 100 Pa of O2 can make it up; RPBE's is often many powers of ten above the others', and can give false etching), and the face keeps its structure. In a cycle, residues stay on top and block the face, and a solid that their chemical potentials favour is only noted. The precursor was also run by itself, on the steps that all its cycles on this face share, and once more with its metal's carbides, nitrides, oxides and phosphides free to grow and one atomic layer of the film within reach. Any carbon of its own can also become graphite, with no barrier, in a third such run, and in no other. In those three its own O, and its N except on a nitride, are crowded as its other fragments are. No other solid has a surface of its own, so the model can miss the growth of an oxide that ends a real window. The cycles ended sooner only where they repeated exactly, or were very slow to integrate. Any others are marked as still changing if their deposit varied by over 5% plus 0.005 atoms a nm² in the last 30, unless they swing. A swing's mean can depend on the time steps. The metal and each calculated compound of the film's two elements can grow, with no barrier to nucleation or to mixing, though a bare metal atom reaches a compound only through its pure solid, and one atomic layer of the earlier film can react in each cycle, or in the whole of a reactant's run by itself. Many windows rest on that depth. Si or B that nothing takes up stays adsorbed, so its dose limits itself by assumption. Bare foreign adatoms that are under 1e-20 a site name no solid, unless the face also holds islands of them, or bare carbon chains.", "crowding": "A fragment's binding weakens as in DFT's layers of it, or of one with the same two or more atoms other than H, and steeply beyond the densest, which a small cell can make too sharp for a large ligand. Any other, and NH3, is raised by the layer's spreading pressure times its van der Waals footprint, and if it's volatile by at most its binding. Any attraction in DFT's layers is left out, unless single atoms gather into islands. A gas with a calculated vapour pressure counts as volatile above 1e-4 Pa, a sharp switch that can itself start or stop the growth. Only this cycle's own layers lend their curves, so another cycle on this face may crowd the same fragment differently. A molecule that may lie on top of the layer takes almost no room, so one that evaporates slowly can pile up past a layer. A metal complex's saddle is raised as its reactants are, and any other by the mean of its two sides. There are no hydrogen bonds between unlike species, so NH3 and H2O are hindered too much. In 5678 of our rev-vdW-DF2 calculations of a fragment or a saddle in a layer of another, made after this rule was chosen, the mean rise was 0.52 eV, and 0.80 eV by this rule, whose mean error was 0.50 eV (77% of the rises' mean size). 40% of those layers were of O, CO, Cl or F, and 75% on pure metals. A full layer can jam, since a step's products need their whole size in it, which can give a false lack of growth. Growth can be very sensitive to those sizes: making one residue 7% smaller cut one cycle's a hundredfold, and giving fragments that differ only in H their own sizes, in place of one, moved some onsets by over 200 K, in several functionals alike. The model also assumes that H crowds only H, that bare metal atoms crowd only each other, that a co-reactant's own O, N, halogen, Si, B, Al or Zn species crowd only each other (but for O beside a halide or oxide precursor), and that all the rest crowd each other. In DFT's layers those groups do crowd each other. The assumption stands in for a real layer's defects and for reactions on top of it, so the groups' amounts can add up to more than a real face holds. One further run has a single group. Where a layer was calculated in two cells, and its lone fragment binds more strongly in the wider one than in the narrower, that gain is left out, as is any smaller repulsion."}, "checks_against_measurements": ["This model missed our pass mark against published processes (70% of each outcome right, and temperatures within 50 K, better than guessing their median and 75% in order). So did an earlier version, whose cases guided its changes. It ran at its own doses, on flat faces, and is fitted to no case, but wasn't built blind to any. Growth counted, self-limited or not, at any temperature that the paper tried, unless one foreign solid stayed favoured. The figures are rev-vdW-DF2's. Its new cases are too few for a pass. Of 6 processes that grew the metal, it grew it in 3, but all of those are just old cases with one more dose. In 6 that grew an oxide or a nitride, it grew no metal, but nothing else either. For 7 precursors, its temperatures of decomposition were a mean 219 K from the published ones (42% of the absolute temperature; +162 K with its sign), or 120 K (23%; +40 K) if their carbon can become graphite, against 85 K for guessing their median. Many of the published ones are only upper bounds, and one is disputed. On the old cases, which are no test of the changes, it grew the metal in 19 of the 24 that did (RPBE in 4, and rev-vdW-DF2 in 2 if every adsorbate crowds every other), and wrongly in 3 of the 11 that didn't. It was off by 78 K (16%; +58 K) in 18 lowest reported temperatures of growth, against 47 K for guessing, and by 267 K (50%; +255 K) in 8 of decomposition, or 126 K (24%; +37 K) with graphite, against 86 K. Temperatures outside 50 to 650 °C count as those ends, and without graphite 9 of the 15 precursors didn't decompose below 650 °C. Most of the processes that grew the metal burn the ligands of Ru, Rh or Ir, and none confirms the model's growth from a chloride, or of a silicide or an aluminide.", "Against the tabulated enthalpies of 26 whole reactions of 12 precursors (halides, carbonyls and RuO₄), for each molecule of precursor, the mean absolute error was 1.57 eV (47% of the mean size) in rev-vdW-DF2, 1.59 (47%) in r²SCAN+rVV10, 1.94 (57%) in optB88-vdW and 1.76 (52%) in RPBE. Every one was too far uphill in every method, so the methods' spread doesn't show this error. VASP repeated three of them in all but RPBE, and was a further 0.05 to 0.36 eV uphill (2% to 13% of the error). In rev-vdW-DF2, 93 differences between them of over 0.3 eV (5.1 on average) were 15% off, and 95% had the right sign. So rev-vdW-DF2 missed our pass mark (0.5 eV and 15%). For 3 that burn two precursors' ligands, the mean absolute error was 5.53 eV (8.9% of the mean size) in rev-vdW-DF2, 4.46 (7.1%) in r²SCAN+rVV10, 5.67 (9.1%) in optB88-vdW and 4.88 (7.8%) in RPBE. So rev-vdW-DF2 missed our pass mark (the same).", "Against 15 barriers of small molecules on Ru, Rh, Ir and NiAl, derived from measurements (three are those of functionals that match molecular beams, one of them RPBE), the mean absolute error was 0.41 eV (46% of the mean size) in rev-vdW-DF2, 0.50 (55%) in r²SCAN+rVV10, 0.35 (39%) in optB88-vdW and 0.16 (18%) in RPBE. On average rev-vdW-DF2 put the 7 from the gas 0.56 eV (77%) too low, the 5 splittings on the surface 0.29 eV (31%) too low and the 3 recombinations 0.28 eV (22%) too high. In rev-vdW-DF2, 29 differences between them of over 0.2 eV (0.87 on average) were 58% off, and 86% had the right sign. So rev-vdW-DF2 missed our pass mark (0.2 eV and 25%, with differences under 50% off and 85% right in sign). RPBE met it. Trends between faces are barely tested. No measured case had a halogen, a precursor or a large ligand, or was on Mo or a silicide.", "Against 9 binding energies of H, O and small molecules on Ru, Rh and Ir, derived from measurements, the mean absolute error was 0.33 eV (29% of the mean size) in rev-vdW-DF2, 0.49 (43%) in r²SCAN+rVV10, 0.33 (29%) in optB88-vdW and 0.29 (25%) in RPBE. In rev-vdW-DF2, all of them were too strong. RPBE's error is mostly that of NH₃ and two alkanes, which it binds too weakly or not at all. In rev-vdW-DF2, 7 differences between them of over 0.2 eV (0.61 on average) were 25% off, and 100% had the right sign. So rev-vdW-DF2 missed our pass mark (0.2 eV and 25%, with differences under 50% off and 85% right in sign). Trends between faces are barely tested. No measured case had a halogen, a precursor or a large ligand, or was on Mo or a compound."], "this_network": {"fragments": 70, "steps": {"with a saddle": 82, "with no saddle on their lowest proposed path": 2, "with an estimated top": 2, "dropped, since a fragment of theirs falls apart by itself": 1}, "layers": 13}, "how_steps_are_given": "Each functional's list is the reaction energy and the barrier (electronic, in eV), and log10 of the rate constant per second at 200, 300 and 400 °C. All are for the bare face, and count from reactants that lie apart, so crowding changes them. A rate is the constant times each reactant's coverage, and a landing's is for one site at its dose's pressure. The bonds and the prefactor are rev-vdW-DF2's, and the prefactor goes with the electronic barrier at 300 °C. The lists of fastest steps rank only scissions, chosen transfers and desorption, and not additions or most other reverse steps, which may be faster.", "cycle": {"simulation": "rev-vdW-DF2's at 400 °C", "outcome": "no growth of Mo3Si, with solid SiC favoured", "route": "A closed route for one unit of film, which doesn't run at any useful rate. It's pieced together from the commonest steps in any of that simulation's cycles, with a preference for taking up a co-reactant and for ordinary by-products.", "net": {"reaction": "3 Mo(C6H6)2(g) + 2 SiH3Cl(g) → Mo3Si(s) + 6 C6H6(g) + SiCl2(g) + 3 H2(g)", "electronic energy, and free energy at 200, 300 and 400 °C with each gas at 1 bar, in eV": {"rev-vdW-DF2": [-4.55, -8.05, -8.75, -9.45], "r²SCAN+rVV10": [-4.25, -7.75, -8.45, -9.15], "optB88-vdW": [-4.6, -8.1, -8.8, -9.5], "RPBE": [-5.45, -8.96, -9.66, -10.36]}, "agreement": "The functionals agree on the sign at 300 °C, where they differ by up to 1.21 eV, or 14% of its mean size.", "by_other_methods": {"about": "Enthalpy at 298 K, partly from measurement. The gases and the solid's free atoms are in each method, in Gaussians, with rev-vdW-DF2's vibrations. The atoms condense by their elements' measured enthalpies of sublimation (CRC Handbook, 2000), and a compound forms from its elements in rev-vdW-DF2. It has no spin–orbit coupling, whose lowering of a heavy atom would put deposition further downhill. No rate or simulation uses it. Against the tabulated enthalpies of 12 reductions of gaseous halides and oxides by H₂, the mean absolute error was 0.46 eV (20% of the mean size) in ωB97M-V, 0.55 (23%) in ωB97M(2) and 0.35 (15%) in CCSD(T). So ωB97M-V missed our pass mark (0.5 eV and 15%). On the 26 reactions by which the slabs' methods were checked, the mean absolute error was 0.72 eV (21% of the mean size) in ωB97M-V, 0.85 (25%) in ωB97M(2) and 0.32 (9.4%) in CCSD(T). On the 3 that burn ligands, the mean absolute error was 1.68 eV (2.7% of the mean size) in ωB97M-V, 1.68 (2.7%) in ωB97M(2) and 0.32 (2.1%) in CCSD(T) (on the 1 that gave a value). No scored case had Rh or Ir.", "enthalpy_at_25_°C_eV": {"CCSD(T)": -4.98, "ωB97M-V": -6.51, "ωB97M(2)": -3.81}}}, "doses": [{"dose": "Mo(C6H6)2", "sum": "3 Mo(C6H6)2(g) + 9/2 C2* + Si* → Mo3Si(s) + 15/2 cyclo[CCCHCHCHCH]* + 3 H2(g)", "steps": [{"step": "Mo(C6H6)2(g) → Mo(C6H6)2*", "times": "3", "rev-vdW-DF2": [-0.96, 0.0, 3.7, 3.7, 3.6], "r²SCAN+rVV10": [-1.09, 0.0, 3.7, 3.7, 3.6], "optB88-vdW": [-1.08, 0.0, 3.7, 3.7, 3.6], "RPBE": [-0.01, 0.0, -0.4, -0.1, 0.1]}, {"step": "Mo(C6H6)2* → Mo(cyclo[CCHCHCHCHCH])(C6H6)* + H*", "times": "3", "rev-vdW-DF2": [-1.42, 0.62, 6.7, 7.7, 8.4], "r²SCAN+rVV10": [-1.4, 0.68, 6.1, 7.2, 7.9], "optB88-vdW": [-1.35, 0.7, 5.9, 7.0, 7.8], "RPBE": [-0.58, 1.02, 2.5, 4.2, 5.4], "bonds_at_the_saddle": "C–H 1.49 Å", "log10_prefactor": 13.2}, {"step": "Mo(cyclo[CCHCHCHCHCH])(C6H6)* → Mo(C6H6)* + cyclo[CCHCHCHCHCH]*", "times": "3", "rev-vdW-DF2": [-0.59, 0.44, 8.1, 8.9, 9.5], "r²SCAN+rVV10": [-0.62, 0.37, 8.8, 9.5, 10.0], "optB88-vdW": [-0.45, 0.43, 8.2, 8.9, 9.5], "RPBE": [-0.43, 0.3, 9.5, 10.1, 10.5], "bonds_at_the_saddle": "Mo–C 3.04 Å", "log10_prefactor": 12.7}, {"step": "Mo(C6H6)* → Mo(cyclo[CCHCHCHCHCH])* + H*", "times": "3", "rev-vdW-DF2": [0.54, 1.67, -3.7, -0.9, 1.1], "r²SCAN+rVV10": [0.52, 1.75, -4.6, -1.6, 0.5], "optB88-vdW": [0.63, 1.75, -4.6, -1.6, 0.5], "RPBE": [0.8, 1.85, -5.6, -2.5, -0.2], "bonds_at_the_saddle": "C–H 1.77 Å", "log10_prefactor": 13.8}, {"step": "Mo(cyclo[CCHCHCHCHCH])* → Mo* + cyclo[CCHCHCHCHCH]*", "times": "3", "note": "Its lowest proposed path had no saddle. Any further barrier is the height of a pose on that path over the lowest one.", "rev-vdW-DF2": [1.49, 1.56, -2.1, 0.9, 3.1], "r²SCAN+rVV10": [1.64, 1.7, -3.5, -0.2, 2.1], "optB88-vdW": [1.39, 1.39, -0.6, 2.0, 3.9], "RPBE": [1.49, 1.49, -1.6, 1.2, 3.2], "log10_prefactor": 14.7}, {"step": "cyclo[CCHCHCHCHCH]* → cyclo[CCCHCHCHCH]* + H*", "times": "6", "rev-vdW-DF2": [0.37, 0.78, 6.4, 7.7, 8.5], "r²SCAN+rVV10": [0.4, 0.85, 5.7, 7.1, 8.0], "optB88-vdW": [0.41, 0.81, 6.1, 7.4, 8.3], "RPBE": [0.28, 0.66, 7.7, 8.8, 9.5], "bonds_at_the_saddle": "C–H 1.62 Å", "log10_prefactor": 14.5}, {"step": "C2* + H* → CHC*", "times": "3", "rev-vdW-DF2": [-0.51, 0.44, 8.7, 9.5, 10.1], "r²SCAN+rVV10": [-0.48, 0.51, 7.9, 8.9, 9.5], "optB88-vdW": [-0.56, 0.42, 8.9, 9.6, 10.2], "RPBE": [-0.61, 0.41, 9.1, 9.8, 10.3], "bonds_at_the_saddle": "C–H 1.53 Å", "log10_prefactor": 13.4}, {"step": "C2* → 2 C*", "times": "3/2", "rev-vdW-DF2": [1.4, 1.71, -4.6, -1.5, 0.6], "r²SCAN+rVV10": [1.55, 1.89, -6.5, -3.1, -0.7], "optB88-vdW": [1.43, 1.79, -5.4, -2.2, 0.1], "RPBE": [1.37, 1.66, -4.1, -1.1, 1.0], "bonds_at_the_saddle": "C–C 2.10 Å", "log10_prefactor": 13.5}, {"step": "C* + H* → CH*", "times": "3", "rev-vdW-DF2": [-1.02, 0.28, 10.7, 11.2, 11.6], "r²SCAN+rVV10": [-1.06, 0.35, 9.9, 10.5, 11.0], "optB88-vdW": [-1.1, 0.25, 11.1, 11.5, 11.8], "RPBE": [-1.14, 0.27, 10.8, 11.3, 11.6], "bonds_at_the_saddle": "C–H 1.61 Å", "log10_prefactor": 13.7}, {"step": "CHC* + CH* → CHCHC*", "times": "3", "rev-vdW-DF2": [-0.94, 0.75, 4.9, 6.3, 7.3], "r²SCAN+rVV10": [-1.03, 0.81, 4.3, 5.8, 6.9], "optB88-vdW": [-0.99, 0.72, 5.3, 6.6, 7.6], "RPBE": [-1.08, 0.65, 6.0, 7.2, 8.1], "bonds_at_the_saddle": "C–C 2.08 Å", "log10_prefactor": 12.9}, {"step": "2 CHCHC* → CCHCHCHCHC*", "times": "3/2", "rev-vdW-DF2": [0.58, 1.73, -5.3, -2.1, 0.1], "r²SCAN+rVV10": [0.68, 1.81, -6.2, -2.9, -0.5], "optB88-vdW": [0.69, 1.74, -5.5, -2.2, 0.0], "RPBE": [0.74, 1.75, -5.5, -2.3, 0.0], "bonds_at_the_saddle": "C–C 2.10 Å", "log10_prefactor": 13.0}, {"step": "CCHCHCHCHC* → cyclo[CCCHCHCHCH]*", "times": "3/2", "rev-vdW-DF2": [-0.32, 1.13, 2.3, 4.5, 6.1], "r²SCAN+rVV10": [-0.36, 1.24, 1.2, 3.6, 5.3], "optB88-vdW": [-0.56, 0.96, 4.2, 6.1, 7.4], "RPBE": [-0.91, 0.63, 7.7, 8.9, 9.8], "bonds_at_the_saddle": "C–C 2.20 Å", "log10_prefactor": 14.5}, {"step": "2 H* → H2*", "times": "3", "rev-vdW-DF2": [-0.2, 0.04, 13.0, 13.1, 13.1], "r²SCAN+rVV10": [-0.16, 0.1, 13.0, 13.1, 13.1], "optB88-vdW": [-0.27, 0.0, 13.0, 13.1, 13.1], "RPBE": [-0.3, 0.0, 13.0, 13.1, 13.1], "bonds_at_the_saddle": "H–H 1.39 Å", "log10_prefactor": 13.4}, {"step": "H2* → H2(g)", "times": "3", "rev-vdW-DF2": [0.38, 0.38, 11.6, 12.2, 12.5], "r²SCAN+rVV10": [0.45, 0.45, 10.9, 11.5, 12.0], "optB88-vdW": [0.32, 0.32, 12.2, 12.6, 12.9], "RPBE": [0.16, 0.16, 13.0, 13.1, 13.1], "log10_prefactor": 15.5}, {"step": "Mo* → Mo(s)", "times": "3", "reaction_energy_eV": {"rev-vdW-DF2": -1.19, "r²SCAN+rVV10": -1.27, "optB88-vdW": -1.19, "RPBE": -1.09}}, {"step": "3 Mo(s) + Si* → Mo3Si(s)", "reaction_energy_eV": {"rev-vdW-DF2": -0.87, "r²SCAN+rVV10": -1.03, "optB88-vdW": -0.8, "RPBE": -0.95}}]}, {"dose": "SiH3Cl", "sum": "15/2 cyclo[CCCHCHCHCH]* + 2 SiH3Cl(g) → 6 C6H6(g) + SiCl2(g) + 9/2 C2* + Si*", "steps": [{"step": "cyclo[CCCHCHCHCH]* → CCHCHCHCHC*", "times": "3/2", "rev-vdW-DF2": [0.32, 1.45, -1.4, 1.2, 3.1], "r²SCAN+rVV10": [0.36, 1.59, -2.9, 0.0, 2.0], "optB88-vdW": [0.56, 1.52, -2.1, 0.7, 2.6], "RPBE": [0.91, 1.54, -2.3, 0.5, 2.4], "bonds_at_the_saddle": "C–C 2.20 Å", "log10_prefactor": 14.0}, {"step": "CCHCHCHCHC* → 2 CHCHC*", "times": "3/2", "rev-vdW-DF2": [-0.58, 1.14, 1.2, 3.3, 4.8], "r²SCAN+rVV10": [-0.68, 1.13, 1.3, 3.4, 4.8], "optB88-vdW": [-0.69, 1.05, 2.2, 4.1, 5.5], "RPBE": [-0.74, 1.01, 2.6, 4.5, 5.8], "bonds_at_the_saddle": "C–C 2.10 Å", "log10_prefactor": 13.3}, {"step": "SiH3Cl(g) → SiH3Cl*", "times": "2", "rev-vdW-DF2": [-1.57, 0.0, 5.0, 5.0, 4.9], "r²SCAN+rVV10": [-1.69, 0.0, 5.0, 5.0, 4.9], "optB88-vdW": [-1.43, 0.0, 5.0, 5.0, 4.9], "RPBE": [-0.9, 0.0, 5.0, 5.0, 4.9]}, {"step": "CHCHC* → CHC* + CH*", "times": "3", "rev-vdW-DF2": [0.94, 1.69, -3.6, -0.6, 1.5], "r²SCAN+rVV10": [1.03, 1.84, -5.2, -1.9, 0.4], "optB88-vdW": [0.99, 1.7, -3.8, -0.7, 1.4], "RPBE": [1.08, 1.73, -4.1, -1.0, 1.2], "bonds_at_the_saddle": "C–C 2.08 Å", "log10_prefactor": 14.2}, {"step": "SiH3Cl* → SiH2Cl* + H*", "times": "2", "rev-vdW-DF2": [0.25, 0.25, 10.6, 11.1, 11.5], "r²SCAN+rVV10": [0.32, 0.32, 9.9, 10.6, 11.0], "optB88-vdW": [0.27, 0.27, 10.5, 11.0, 11.4], "RPBE": [0.29, 0.29, 10.2, 10.8, 11.2], "bonds_at_the_saddle": "Si–H 2.34 Å", "log10_prefactor": 13.4}, {"step": "SiH2Cl* → SiHCl* + H*", "times": "2", "rev-vdW-DF2": [0.09, 0.12, 12.2, 12.3, 12.5], "r²SCAN+rVV10": [0.01, 0.02, 13.0, 13.1, 13.1], "optB88-vdW": [0.2, 0.22, 11.0, 11.4, 11.7], "RPBE": [0.14, 0.14, 11.6, 11.9, 12.1], "bonds_at_the_saddle": "Si–H 2.25 Å", "log10_prefactor": 13.4}, {"step": "SiHCl* → SiCl* + H*", "times": "2", "rev-vdW-DF2": [0.21, 0.21, 10.8, 11.3, 11.6], "r²SCAN+rVV10": [0.2, 0.2, 11.0, 11.4, 11.7], "optB88-vdW": [0.26, 0.26, 10.3, 10.8, 11.2], "RPBE": [0.26, 0.26, 10.3, 10.8, 11.2], "bonds_at_the_saddle": "Si–H 2.40 Å", "log10_prefactor": 13.1}, {"step": "SiCl* → Cl* + Si*", "rev-vdW-DF2": [-0.14, 0.24, 10.0, 10.4, 10.7], "r²SCAN+rVV10": [-0.07, 0.36, 8.7, 9.3, 9.8], "optB88-vdW": [-0.07, 0.27, 9.6, 10.1, 10.5], "RPBE": [0.12, 0.39, 8.4, 9.1, 9.6], "bonds_at_the_saddle": "Si–Cl 2.30 Å", "log10_prefactor": 12.5}, {"step": "SiCl* + Cl* → SiCl2*", "rev-vdW-DF2": [-0.01, 0.41, 8.0, 8.8, 9.3], "r²SCAN+rVV10": [0.02, 0.48, 7.3, 8.2, 8.8], "optB88-vdW": [-0.05, 0.39, 8.2, 9.0, 9.5], "RPBE": [0.03, 0.33, 8.8, 9.5, 9.9], "bonds_at_the_saddle": "Cl–Si 2.25 Å", "log10_prefactor": 12.4}, {"step": "SiCl2* → SiCl2(g)", "rev-vdW-DF2": [2.38, 2.38, -7.2, -3.0, -0.1], "r²SCAN+rVV10": [2.67, 2.67, -10.4, -5.6, -2.3], "optB88-vdW": [2.33, 2.33, -6.7, -2.6, 0.3], "RPBE": [1.65, 1.65, 0.5, 3.3, 5.3], "log10_prefactor": 17.9}, {"step": "2 CH* → C2H2*", "times": "3/2", "rev-vdW-DF2": [-0.38, 0.58, 6.7, 7.8, 8.6], "r²SCAN+rVV10": [-0.45, 0.61, 6.4, 7.6, 8.4], "optB88-vdW": [-0.4, 0.62, 6.4, 7.6, 8.4], "RPBE": [-0.45, 0.59, 6.7, 7.8, 8.6], "bonds_at_the_saddle": "C–C 2.16 Å", "log10_prefactor": 13.0}, {"step": "C2H2* → CHC* + H*", "times": "3/2", "rev-vdW-DF2": [0.52, 0.79, 5.9, 7.2, 8.1], "r²SCAN+rVV10": [0.54, 0.88, 5.0, 6.4, 7.4], "optB88-vdW": [0.61, 0.86, 5.1, 6.5, 7.5], "RPBE": [0.75, 1.02, 3.5, 5.2, 6.4], "bonds_at_the_saddle": "C–H 1.64 Å", "log10_prefactor": 14.1}, {"step": "CHC* → C2* + H*", "times": "9/2", "rev-vdW-DF2": [0.51, 0.95, 4.4, 6.0, 7.1], "r²SCAN+rVV10": [0.48, 0.99, 4.0, 5.6, 6.8], "optB88-vdW": [0.56, 0.98, 4.1, 5.7, 6.9], "RPBE": [0.61, 1.02, 3.7, 5.4, 6.6], "bonds_at_the_saddle": "C–H 1.53 Å", "log10_prefactor": 14.3}, {"step": "cyclo[CCCHCHCHCH]* + H* → cyclo[CCHCHCHCHCH]*", "times": "6", "rev-vdW-DF2": [-0.37, 0.4, 9.1, 9.9, 10.4], "r²SCAN+rVV10": [-0.4, 0.45, 8.7, 9.5, 10.1], "optB88-vdW": [-0.41, 0.4, 9.2, 9.9, 10.4], "RPBE": [-0.28, 0.38, 9.4, 10.1, 10.6], "bonds_at_the_saddle": "C–H 1.62 Å", "log10_prefactor": 13.4}, {"step": "cyclo[CCHCHCHCHCH]* + H* → C6H6*", "times": "6", "rev-vdW-DF2": [-0.2, 0.81, 5.2, 6.7, 7.8], "r²SCAN+rVV10": [-0.2, 0.91, 4.2, 5.9, 7.1], "optB88-vdW": [-0.38, 0.71, 6.2, 7.6, 8.5], "RPBE": [-0.76, 0.3, 10.6, 11.2, 11.6], "bonds_at_the_saddle": "C–H 1.73 Å", "log10_prefactor": 13.8}, {"step": "C6H6* → C6H6(g)", "times": "6", "rev-vdW-DF2": [0.53, 0.53, 10.2, 11.0, 11.5], "r²SCAN+rVV10": [0.58, 0.58, 9.6, 10.5, 11.1], "optB88-vdW": [0.62, 0.62, 9.2, 10.2, 10.8], "RPBE": [-0.25, 0.0, 13.0, 13.1, 13.1], "log10_prefactor": 15.6}]}]}, "competing_reactions": {"fastest_steps_of_each_reactant_and_ligand": {"Mo(C6H6)2*": [{"step": "Mo(C6H6)2* → Mo(C6H6)2(g)", "rev-vdW-DF2": [0.96, 0.96, 7.0, 8.5, 9.6], "r²SCAN+rVV10": [1.09, 1.09, 5.6, 7.4, 8.6], "optB88-vdW": [1.08, 1.08, 5.7, 7.5, 8.7], "RPBE": [0.01, 0.01, 13.0, 13.1, 13.1], "log10_prefactor": 17.0}, {"step": "Mo(C6H6)2* → Mo(cyclo[CCHCHCHCHCH])(C6H6)* + H*", "values": "as above"}, {"step": "Mo(C6H6)2* → Mo(C6H6)* + C6H6*", "note": "Its top isn't a converged saddle, but is held where a learned potential's was.", "rev-vdW-DF2": [-2.21, -9.8, -5.6, -2.7], "r²SCAN+rVV10": [-2.22, 2.35, -10.8, -6.5, -3.5], "optB88-vdW": [-2.18, 2.22, -9.4, -5.3, -2.5], "RPBE": [-1.77, 2.04, -7.5, -3.8, -1.2], "log10_prefactor": 14.2}], "SiH3Cl*": [{"step": "SiH3Cl* → SiH2Cl* + H*", "values": "as above"}, {"step": "SiH3Cl* → SiH3* + Cl*", "rev-vdW-DF2": [0.08, 0.22, 10.4, 10.8, 11.0], "r²SCAN+rVV10": [0.09, 0.23, 10.2, 10.6, 10.9], "optB88-vdW": [0.13, 0.24, 10.1, 10.6, 10.9], "RPBE": [0.23, 0.29, 9.6, 10.1, 10.5], "bonds_at_the_saddle": "Si–Cl 2.63 Å", "log10_prefactor": 12.7}, {"step": "SiH3Cl* → SiH3Cl(g)", "rev-vdW-DF2": [1.57, 1.57, 0.6, 3.4, 5.3], "r²SCAN+rVV10": [1.69, 1.69, -0.7, 2.4, 4.5], "optB88-vdW": [1.43, 1.43, 2.0, 4.6, 6.4], "RPBE": [0.9, 0.9, 7.8, 9.3, 10.4], "log10_prefactor": 17.2}], "C6H6*": [{"step": "C6H6* → C6H6(g)", "values": "as above"}, {"step": "C6H6* → cyclo[CCHCHCHCHCH]* + H*", "rev-vdW-DF2": [0.2, 1.01, 3.0, 4.6, 5.7], "r²SCAN+rVV10": [0.2, 1.11, 1.9, 3.7, 5.0], "optB88-vdW": [0.38, 1.09, 2.1, 3.8, 5.1], "RPBE": [0.76, 1.06, 2.4, 4.1, 5.3], "bonds_at_the_saddle": "C–H 1.73 Å", "log10_prefactor": 13.5}]}, "the_precursor_alone": {"about": "One dose and purge of the precursor on the clean face at 400 °C, in rev-vdW-DF2's simulation.", "gases_given_off_less_taken_up_per_nm2": {"H2(g)": 5.5, "Mo(C6H6)2(g)": -1.5, "C2H2(g)": 0.055}, "left_on_each_nm2": {"C2*": 3.8, "cyclo[CCCHCHCHCH]*": 1.7}, "one_of_its_routes": "Mo(C6H6)2(g) → Mo(s) + 2 cyclo[CCCHCHCHCH]* + 2 H2(g)", "steps": [{"step": "Mo(C6H6)2(g) → Mo(C6H6)2*", "values": "as above"}, {"step": "Mo(C6H6)2* → Mo(cyclo[CCHCHCHCHCH])(C6H6)* + H*", "values": "as above"}, {"step": "Mo(cyclo[CCHCHCHCHCH])(C6H6)* → Mo(C6H6)* + cyclo[CCHCHCHCHCH]*", "values": "as above"}, {"step": "Mo(C6H6)* → Mo(cyclo[CCHCHCHCHCH])* + H*", "values": "as above"}, {"step": "Mo(cyclo[CCHCHCHCHCH])* → Mo* + cyclo[CCHCHCHCHCH]*", "values": "as above"}, {"step": "cyclo[CCHCHCHCHCH]* → cyclo[CCCHCHCHCH]* + H*", "times": "2", "values": "as above"}, {"step": "2 H* → H2*", "times": "2", "values": "as above"}, {"step": "H2* → H2(g)", "times": "2", "values": "as above"}, {"step": "Mo* → Mo(s)", "values": "as above"}]}, "by_thermodynamics": {"about": "Each reactant's most favourable overall reaction by itself or with the film, whatever its rate, among the calculated solids and this network's gases, by rev-vdW-DF2's free energy at 300 °C.", "Mo(C6H6)2": {"reaction": "69/4 Mo3Si(s) + Mo(C6H6)2(g) → 23/4 Mo5Si3(s) + 12 Mo2C(s) + 6 H2(g)", "electronic energy, and free energy at 200, 300 and 400 °C with each gas at 1 bar, in eV": {"rev-vdW-DF2": [-4.71, -9.29, -9.92, -10.58], "r²SCAN+rVV10": [-2.77, -7.35, -7.99, -8.64], "optB88-vdW": [-4.64, -9.22, -9.86, -10.52], "RPBE": [-1.45, -6.02, -6.66, -7.32]}, "agreement": "The functionals agree on the sign at 300 °C, where they differ by up to 3.26 eV, or 38% of its mean size."}, "SiH3Cl": {"reaction": "15/16 Mo3Si(s) + SiH3Cl(g) → 9/16 Mo5Si3(s) + 1/4 SiCl4(g) + 3/2 H2(g)", "electronic energy, and free energy at 200, 300 and 400 °C with each gas at 1 bar, in eV": {"rev-vdW-DF2": [-0.74, -1.08, -1.14, -1.2], "r²SCAN+rVV10": [-0.75, -1.09, -1.15, -1.21], "optB88-vdW": [-0.6, -0.94, -1.0, -1.06], "RPBE": [-0.57, -0.91, -0.97, -1.04]}, "agreement": "The functionals agree on the sign at 300 °C, where they differ by up to 0.18 eV, or 17% of its mean size."}}, "decomposition_in_the_gas": {"method": "Single points in Gaussian bases in our DFT code, on PBE0-D3(BJ) structures, for the single steps that a search with the learned potential OrbMol-v2 found likeliest. Saddles have transition-state theory's rates, and bonds that break without one a ceiling, from rejoining at every collision. The rates are for 10 Pa of the vapour in 100 Pa of N2, and are forward ones alone, so less is lost where the products rejoin. Surfaces, chains and routes of several steps aren't counted, and can be far faster. Against 5 measured rates of silanes' and aluminium alkyls' eliminations at high pressure, the rates were off by a mean factor of 18.1 in ωB97M-V, 19.8 in PBE0-D3(BJ) and 86.0 in r²SCAN-D4. As free-energy barriers, in ωB97M-V, 8 differences between them of over 0.2 eV (0.68 on average) were 29% off, and 100% had the right sign. So ωB97M-V missed our pass mark (tenfold, with differences under 50% off and 85% right in sign). No transition metal's rate was checked, nor the slowing at low pressure. These rates aren't in the simulation.", "Mo(C6H6)2": {"fastest_at_400_°C": "Mo(C6H6)2 → Mo(C6H6) + C6H6", "doubts": ["Some of these results are doubtful; see the notes after them."], "log10 of a ceiling on the calculated channels' forward rate per second at 200, 300 and 400 °C": {"ωB97M-V": [-17.1, -10.8, -6.5], "PBE0-D3(BJ)": [-18.5, -12.0, -7.5], "r²SCAN-D4": [-19.0, -12.4, -7.8], "ωB97M(2)": [-22.4, -15.2, -10.2], "CCSD(T)": [-21.3, -14.3, -9.4]}, "notes_on_the_results": {"doubts": ["ωB97M-V's energy of Mo(C6H6)2 → Mo(C6H6) + C6H6 is 38 kJ/mol below CCSD(T)'s 370 (both electronic), so the main value is unsure."]}}, "SiH3Cl": {"fastest_at_400_°C": "SiH3Cl → SiHCl + H2", "log10 of the calculated channels' forward rate per second at 200, 300 and 400 °C": {"ωB97M-V": [-16.1, -11.2, -7.7], "PBE0-D3(BJ)": [-14.9, -10.2, -6.9], "r²SCAN-D4": [-14.4, -9.8, -6.6], "ωB97M(2)": [-17.2, -12.1, -8.5], "CCSD(T)": [-16.5, -11.5, -8.0]}}}}, "simulated_growth": {"about": "Simulated every 25 °C. Growth is the metal's atoms a nm² in the last cycle, and counts from 0.15. It's unlimited, as in chemical vapour deposition, if it's over 30 or if a dose of the precursor by itself still deposits over a quarter as much after 200 to 1,900 s of it, on the shared steps, which lack any traps or routes that this cycle's add. That deposit may then still be changing, by tenfold or more. What one reactant deposits otherwise is named at about that share, and etching is a net loss of the metal. Such rates assume an endless supply of gas. Self-limited growth needn't be saturated, since the cycle may clear the residues that stop a reactant by itself. A window is where growth is self-limited, the metal's share of the deposit is within 9 at.% of the film's, the precursor doesn't go on depositing with its residues, and no foreign solid is named. One is named only if it's favoured at the end of every dose (in unlimited growth, of the precursor's), among the elements and the incomplete set of compounds, nearly all binary, that were calculated. The face also has to hold over one atom a nm² of each of its foreign elements, even if only in whole ligands, so a solid may be favoured within a window too. Of several, the one that gains most for each of its atoms is named, though another may be more stable. All four functionals put every checked deposition from a halide, a carbonyl or RuO4 too far uphill, by about half of its enthalpy's mean size, so a lack of growth, or etching, may be false even where they agree.", "doubt": "The precursor's carbon has no sink in the model's main runs, so any that stays shuts the face, and limits the growth by assumption. A lack of deposition by the precursor alone, or a window's upper end, is therefore no sign that it's stable. In the other limit, if its carbon can also become graphite with no barrier, which may be too easy, the precursor alone first goes on depositing at 300 °C in rev-vdW-DF2. Only bare C atoms and chains become graphite, so any other fragments can jam the face, and delay that by over 100 K. ", "rev-vdW-DF2": {"outcomes": {"50 to 75 °C": "no growth of Mo3Si", "100 to 650 °C": "no growth of Mo3Si, with solid SiC favoured"}, "°C": [100, 150, 200, 250, 300, 350, 400], "Mo in a cycle": [0, 0, 0, 0, 0, 0, 0], "Si in a cycle": [0, 0, 0.0094, 0, 0, 0, 0], "Mo from the precursor alone, with no sink for its carbon": [0, 0, 0, 0.017, 0, 0, 0], "Mo from the precursor alone, if its residues can form solids, and its carbon graphite, with no barrier": [0, 0, 0, 0.017, 0.43, 2.1, 16], "still_changing_in_the_last_cycle": "225 °C", "C left in broken ligands by its first dose": [9.3, 9.3, 9.3, 9.8, 15, 19, 18], "at_400_°C_where_the_cycles_give_no_growth": {"left_on_each_nm2": {"Si*": 21, "C2*": 7.4}, "most_limiting_step": "None was confirmed. Making SiH3Cl* → SiH2Cl* + H* ten times faster both ways raises the growth a few cycles later from 1.5e-05 to 4.3e-05, the most of 3 tried that pile up no residue, but that gain fades. Over the last 20 of 200 more cycles the mean growth is 5.9e-06 with that haste, and 5.6e-06 without. No other step was followed so long."}}, "r²SCAN+rVV10": {"outcomes": {"50 to 100 °C": "no growth of Mo3Si", "125 to 650 °C": "no growth of Mo3Si, with solid SiC favoured"}, "°C": [100, 150, 200, 250, 300, 350, 400], "Mo in a cycle": [0, 0, 0, 0, 0, 0, 0], "Si in a cycle": [0, 0, 0, 0.007, 0, 0, 0], "Mo from the precursor alone, with no sink for its carbon": [0, 0, 0, 0.0099, 0, 0, 0], "Mo from the precursor alone, if its residues can form solids, and its carbon graphite, with no barrier": [0, 0, 0, 0.0099, 0, 0.73, 2.7], "still_changing_in_the_last_cycle": "250 °C", "C left in broken ligands by its first dose": [9.3, 9.3, 9.3, 9.4, 11, 18, 18], "at_400_°C_where_the_cycles_give_no_growth": {"left_on_each_nm2": {"Si*": 21, "C2*": 7.3}}}, "optB88-vdW": {"outcomes": {"50 to 75 °C": "no growth of Mo3Si", "100 to 650 °C": "no growth of Mo3Si, with solid SiC favoured"}, "°C": [100, 150, 200, 250, 300, 350, 400], "Mo in a cycle": [0, 0, 0, 0, 0, 0, 0], "Si in a cycle": [0, 0, 0, 0.0073, 0, 0, 0], "Mo from the precursor alone, with no sink for its carbon": [0, 0, 0, 0.0097, 0, 0, 0], "Mo from the precursor alone, if its residues can form solids, and its carbon graphite, with no barrier": [0, 0, 0, 0.0097, 0.069, 1.3, 4.4], "still_changing_in_the_last_cycle": "250 °C", "C left in broken ligands by its first dose": [9.3, 9.3, 9.3, 9.4, 11, 18, 18], "at_400_°C_where_the_cycles_give_no_growth": {"left_on_each_nm2": {"Si*": 19, "C2*": 7.4}, "most_limiting_step": "Mo(C6H6)2* → Mo(cyclo[CCHCHCHCHCH])(C6H6)* + H*, in the dose and purge of Mo(C6H6)2. Its barrier on the bare face is 0.70 eV. Made ten times faster both ways, it raises the growth a few cycles later from 0.0003 to 0.0019, the most of 21 tried that pile up no residue. Over the last 20 of 200 more cycles the mean growth is 0.0019 with that haste, and 0.00026 without."}}, "RPBE": {"outcomes": {"50 to 650 °C": "no growth of Mo3Si"}, "°C": [100, 150, 200, 250, 300, 350, 400], "Mo in a cycle": [0, 0, 0, 0, 0, 0, 0], "Si in a cycle": [0, 0, 0, 0, 0, 0, 0], "Mo from the precursor alone, with no sink for its carbon": [0, 0, 0, 0, 0, 0, 0], "Mo from the precursor alone, if its residues can form solids, and its carbon graphite, with no barrier": [0, 0, 0, 0, 0, 0, 0], "C left in broken ligands by its first dose": [0, 0, 0, 0, 0, 0, 0], "at_400_°C_where_the_cycles_give_no_growth": {"left_on_each_nm2": {"Si*": 18}, "most_limiting_step": "Mo(C6H6)2* → Mo(cyclo[CCHCHCHCHCH])(C6H6)* + H*, in the dose and purge of Mo(C6H6)2. Its barrier on the bare face is 1.02 eV. Made ten times faster both ways, it raises the growth a few cycles later from 6e-07 to 6e-06, the most of 21 tried that pile up no residue. Over the last 20 of 200 more cycles the mean growth is 6e-06 with that haste, and 6e-07 without."}}, "rev-vdW-DF2, if every adsorbate crowds every other": {"50 to 650 °C": "no growth of Mo3Si"}, "rev-vdW-DF2, if a metal atom can join or leave the film with one halogen, as at a kink": {"50 to 75 °C": "no growth of Mo3Si", "100 to 650 °C": "no growth of Mo3Si, with solid SiC favoured"}}, "one_simulated_cycle": {"about": "Cycle 100 of rev-vdW-DF2's simulation at 400 °C, on each nm². Only the largest amounts are given.", "doses": [{"dose": "Mo(C6H6)2", "gases_given_off_less_taken_up": {}, "left_after_its_purge": {"Si*": 21, "C2*": 7.4}, "change_in_solids": {}}, {"dose": "SiH3Cl", "gases_given_off_less_taken_up": {}, "left_after_its_purge": {"Si*": 21, "C2*": 7.4}, "change_in_solids": {}}]}, "simulated_window_up_to_400_°C": {"rev-vdW-DF2": "none", "r²SCAN+rVV10": "none", "optB88-vdW": "none", "RPBE": "none", "agreement": "No functional has one.", "rev-vdW-DF2, if every adsorbate crowds every other": "none", "rev-vdW-DF2, if a metal atom can join or leave the film with one halogen, as at a kink": "none"}}